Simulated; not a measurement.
{"conductor": "Cu3Al (space group Pmmn)", "space_group": "Pmmn (59)", "shape": "a free-standing (010) film with both faces ending in Al and Cu", "atoms_in_the_bare_cut's_repeat": "Al2Cu4", "nominal_thickness_nm_at_r²SCAN's_lattice": 0.39, "series": ["The (010) films of Cu3Al (space group Pmmn) with both faces ending in Al and Cu"], "about": "The ballistic conductance counts the channels that are open along the current, with the atoms at rest. It's the most that this perfect periodic structure could pass, with ideal contacts, and isn't a resistivity: a real line conducts far less once it's longer than a mean free path, and roughness can scatter its surface's states most.", "method": "Plane-wave PAW DFT in VASP, in r²SCAN, PBEsol and RPBE, at 450 eV, with the datasets Al and Cu, about 15 Å of vacuum and no dipole correction. The structure is r²SCAN's, and in PBEsol and RPBE it's scaled evenly to that method's own bulk volume, without being relaxed again. The self-consistent run, which gives the work function, has a Gaussian smearing of 0.06 eV, and k-points that span 60 Å or more. In its fixed potential we took the bands and their slopes at 1336 k-points in r²SCAN, on a mesh that is 4 times as fine near the Fermi level. Our own script then continued each level linearly across its cell of that mesh, found the chemical potential at 300 K, and averaged the number of open channels over the electrons' energies. The bulk's values are calculated likewise, along the same direction. The nominal thickness is that of a layer that holds the conductor's atoms at the bulk's mean volume for an atom. The excess energy is at 0 K, over as much of the bulk crystal as its atoms make, with the rest as Al metal. That is a lower bound, as the conductor may form a richer compound before it can stand beside that element. 1 fΩ m² is 10⁻¹⁵ Ω m², and one quantum is 77.5 µS.", "structure_found_by": "It's a flat cut through the crystal. It keeps r²SCAN's bulk lattice along its plane, in the shortest repeat. PBEsol relaxed all its atoms, both as cut and from a shaken start with no symmetry. The shaken one ended no lower, to within 4 meV, so r²SCAN then relaxed the other. Longer repeats and other packings weren't searched, so it needn't be the lowest form, and a real film might reconstruct or break up. r²SCAN's relaxation has 0.1 eV of smearing, and k-points that span 40 Å or more. With those it also tried a start with parallel moments and one with mixed signs. No moment of 0.1 μB stayed that lowers the cell by 3 meV, so the final runs start with no spin.", "tests": "Our sums gave free electrons' exact conductance within 1% in one, two and three dimensions, but they can miscount at a node or a small gap, usually upwards, unless the mesh there is very fine. Several metals' bulk conductances are within about 1% of those that a second code, our DFT code, gave by another method, and CoSi's and CuAl2's within 3%. A finer mesh moved most tested bulks' by at most about 1%. In seven films, of Cu, Ru, Mo, NiAl, MoP, CoSi and NbAs, a cutoff of 600 eV, 5 Å more vacuum, denser k-points or a finer mesh for the bands moved r²SCAN's conductance by at most 1.1%, its excess energy by 0.4% and its work function by 0.03 eV (0.7%). ", "lab_check": "The conductance hasn't been checked against measurements. The work functions missed our check, on 24 clean faces of ten elements, in films of 1.5 nm or more, against Derry, Kern and Worth's recommended values (as arXiv:1902.07811 quotes them). On average r²SCAN's were 0.28 eV (5.9%) off, PBEsol's 0.20 eV (4.2%) and RPBE's 0.41 eV (8.7%), mostly too low, where our mark was 5%. Their changes between faces were 38 to 43% off, against a mark of 35%, though about 89% had the right sign.", "results": {"r²SCAN": {"ballistic_conductance_along": {"[100]": {"in_quanta_of_2e2_over_h_per_nm_of_width": 6.3, "per_area_of_the_cross_section_per_fOhm_m2": 1.27, "the_bulk's_per_fOhm_m2": 1.05, "over_the_bulk's": 1.21, "quanta_with_the_chemical_potential_shifted_by_eV": {"-0.2": 6.4, "-0.1": 6.54, "+0.1": 5.46, "+0.2": 3.95}, "conductivity_over_the_bulk's_if_all_states_had_one_lifetime": 1.03}, "[001]": {"in_quanta_of_2e2_over_h_per_nm_of_width": 4.12, "per_area_of_the_cross_section_per_fOhm_m2": 0.828, "the_bulk's_per_fOhm_m2": 0.944, "over_the_bulk's": 0.878, "quanta_with_the_chemical_potential_shifted_by_eV": {"-0.2": 5.12, "-0.1": 4.65, "+0.1": 3.73, "+0.2": 2.91}, "conductivity_over_the_bulk's_if_all_states_had_one_lifetime": 0.717}}, "density_of_states_at_the_chemical_potential_per_eV_and_atom_of_the_conductor": 0.381, "the_bulk's_density_of_states": 0.305, "work_function_eV": 4.26, "excess_energy_eV_per_atom": 0.599, "excess_energy_per_nominal_surface_J_m2": 1.54}, "PBEsol": {"lengths_scaled_by": 0.998, "ballistic_conductance_along": {"[100]": {"in_quanta_of_2e2_over_h_per_nm_of_width": 6.35, "per_area_of_the_cross_section_per_fOhm_m2": 1.28, "the_bulk's_per_fOhm_m2": 1.06, "over_the_bulk's": 1.21, "quanta_with_the_chemical_potential_shifted_by_eV": {"-0.2": 6.4, "-0.1": 6.59, "+0.1": 5.43, "+0.2": 4.19}, "conductivity_over_the_bulk's_if_all_states_had_one_lifetime": 1.05}, "[001]": {"in_quanta_of_2e2_over_h_per_nm_of_width": 4.2, "per_area_of_the_cross_section_per_fOhm_m2": 0.846, "the_bulk's_per_fOhm_m2": 0.957, "over_the_bulk's": 0.884, "quanta_with_the_chemical_potential_shifted_by_eV": {"-0.2": 5.24, "-0.1": 4.78, "+0.1": 3.76, "+0.2": 3.15}, "conductivity_over_the_bulk's_if_all_states_had_one_lifetime": 0.731}}, "density_of_states_at_the_chemical_potential_per_eV_and_atom_of_the_conductor": 0.395, "the_bulk's_density_of_states": 0.322, "work_function_eV": 4.25, "excess_energy_eV_per_atom": 0.619, "excess_energy_per_nominal_surface_J_m2": 1.6}, "RPBE": {"lengths_scaled_by": 1.0232, "ballistic_conductance_along": {"[100]": {"in_quanta_of_2e2_over_h_per_nm_of_width": 6.35, "per_area_of_the_cross_section_per_fOhm_m2": 1.25, "the_bulk's_per_fOhm_m2": 1.01, "over_the_bulk's": 1.23, "quanta_with_the_chemical_potential_shifted_by_eV": {"-0.2": 6.46, "-0.1": 6.6, "+0.1": 5.47, "+0.2": 4.91}, "conductivity_over_the_bulk's_if_all_states_had_one_lifetime": 1.04}, "[001]": {"in_quanta_of_2e2_over_h_per_nm_of_width": 4.3, "per_area_of_the_cross_section_per_fOhm_m2": 0.844, "the_bulk's_per_fOhm_m2": 0.936, "over_the_bulk's": 0.902, "quanta_with_the_chemical_potential_shifted_by_eV": {"-0.2": 4.99, "-0.1": 4.81, "+0.1": 3.86, "+0.2": 3.39}, "conductivity_over_the_bulk's_if_all_states_had_one_lifetime": 0.713}}, "density_of_states_at_the_chemical_potential_per_eV_and_atom_of_the_conductor": 0.453, "the_bulk's_density_of_states": 0.336, "work_function_eV": 4.08, "excess_energy_eV_per_atom": 0.483, "excess_energy_per_nominal_surface_J_m2": 1.18}}, "agreement_on_the_conductance_per_area": {"[100]": {"range_across_methods_as_percent_of_their_mean": 3, "it_is": "above the bulk's in every method"}, "[001]": {"range_across_methods_as_percent_of_their_mean": 2, "it_is": "below the bulk's in every method"}}, "inside_the_film": {"about": "In r²SCAN. The shares of the conductance along [100] weigh each state by its projections on the atoms' spheres, which favour d orbitals.", "layers": 3, "spacings_of_the_top_layers_in_the_bulk_and_here_A": [[1.284, 1.233], [1.284, 1.233]], "percent_of_the_conductance_by_layer_from_the_top": [["AlCu", 28.4], ["Cu2", 43.3], ["AlCu", 28.4]]}, "structure_in_r²SCAN": {"repeat_A": [[4.1885, 0.0, 0.0], [0.0, 4.4724, 0.0]], "currents'_directions": {"[100]": [1.0, 0.0, 0.0], "[001]": [0.0, -1.0, 0.0]}, "atoms_A": [["Cu", 0.0, -2.924, 7.548], ["Al", 2.094, -1.482, 7.587], ["Cu", 0.0, -0.712, 8.772], ["Cu", 2.094, 0.712, 8.828], ["Cu", 2.094, -1.548, 10.052], ["Al", 0.0, -2.991, 10.013]]}, "run_times": ["r²SCAN relaxation of a bulk crystal, in VASP, 4 runs (1 to 8 atoms): 12 to 342 s each on 16 vCPUs (AMD EPYC, Intel Xeon).", "r²SCAN bands of a bulk crystal, in VASP (8 atoms): 1,508 s on 32 vCPUs (AMD EPYC).", "PBEsol relaxation of a bulk crystal, in VASP, 4 runs (1 to 8 atoms): 6 to 283 s each on 16 vCPUs (AMD EPYC).", "PBEsol bands of a bulk crystal, in VASP (8 atoms): 558 s on 32 vCPUs (AMD EPYC).", "RPBE relaxation of a bulk crystal, in VASP, 4 runs (1 to 8 atoms): 6 to 241 s each on 16 vCPUs (AMD EPYC).", "RPBE bands of a bulk crystal, in VASP (8 atoms): 674 s on 32 vCPUs (AMD EPYC).", "PBEsol relaxation of a film, in VASP, 2 runs (6 atoms): 72 to 176 s each on 16 vCPUs (AMD EPYC, Intel Xeon).", "r²SCAN relaxation of a film, in VASP (6 atoms): 209 s on 16 vCPUs (AMD EPYC).", "r²SCAN single point of a film, in VASP, 2 runs (6 atoms): 239 to 266 s each on 16 vCPUs (AMD EPYC).", "r²SCAN bands of a film, in VASP (6 atoms): 2,727 s on 16 vCPUs (AMD EPYC).", "r²SCAN single point of a bulk crystal, in VASP, 2 runs (1 to 8 atoms): 20 to 508 s each on 16 vCPUs (AMD EPYC).", "PBEsol bands of a film, in VASP (6 atoms): 1,259 s on 16 vCPUs (Intel Xeon).", "PBEsol single point of a bulk crystal, in VASP, 2 runs (1 to 8 atoms): 5 to 266 s each on 16 vCPUs (AMD EPYC).", "RPBE bands of a film, in VASP (6 atoms): 915 s on 16 vCPUs (AMD EPYC).", "RPBE single point of a bulk crystal, in VASP, 2 runs (1 to 8 atoms): 37 to 247 s each on 16 vCPUs (AMD EPYC)."]}